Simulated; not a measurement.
{"formula": "Zr6Co23", "space_group": "Fm-3m", "property": "Bader charges", "method": {"name": "r²SCAN, with Bader's analysis of the density", "program": "our DFT code", "known_error": "In our tests on over 100 crystals, our DFT code's and VASP's mean charges of an element differed by 0.01 e in the median, and by about 0.3 e at most, in perchlorates, where our DFT code's match a calculation with all the electrons."}, "notes": ["Sites are numbered by element in the order of the structure's list, and are given only where an element's atoms differ by 0.05 e or more.", "A Bader charge is not an oxidation state: in a salt it's usually smaller, and in an alloy it also counts how the atoms share the space.", "Our own script averages the atoms' charges, and gives any maximum of the density on a bond between two like atoms of a non-metal or metalloid to those atoms.", "Electrons between the atoms, as in an electride, count as an atom's unless the density has a maximum there.", "The remaining notes are on the crystal's structure and ground state.", "r²SCAN can give a metal moments that are too large, or that the real one lacks, and can choose the wrong order."], "structure": {"cell": {"a": 11.482}, "sites": [["Zr", "24e", 0.2884, 0, 0], ["Co", "4a", 0, 0, 0], ["Co", "24d", 0, 0.25, 0.25], ["Co", "32f", 0.1221, 0.1221, 0.1221], ["Co", "32f", 0.3259, 0.3259, 0.3259]], "relaxed_in": "r²SCAN", "starting_structure": "a measured one from the Crystallography Open Database"}, "values": {"mean_charges_e": {"Zr": 1.47, "Co": -0.38}, "charges_of_unlike_sites_e": {"Co1": -0.16, "Co2": -0.32, "Co3": -0.32, "Co4": -0.52}, "mean_basin_volumes_Å3": {"Zr": 14.8, "Co": 12.6}}, "ground_state": {"method": "r²SCAN", "program": "our DFT code", "energy_above_hull_meV_per_atom": 0, "magnetic_order": "ferromagnetic"}, "run_times": {"this_property": ["Our DFT code, r²SCAN single point with Bader charges (29 atoms, 6×6×6 k-mesh, spin-polarised): 85 s on 16 vCPUs (AMD EPYC)."]}}